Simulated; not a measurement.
{"formula": "Ta2VB6", "space_group": "P6/mmm", "property": "magnetic ground state among collinear orders", "method": {"name": "r²SCAN", "program": "dft", "known_error": "On metals of V to Ni other than oxides and halides in our tests, it told rightly whether a magnet has a net moment or is an antiferromagnet in 82 of 96, made strong magnets' net moments 14% too large on average, and gave moments to 13 of 22 that have no magnetic order. Its competing phases and elements may have used any of our builds. Put on one zero, their energies agreed within 0.13 meV per atom in nine of ten, but about one magnetic run in fifty ended in another state."}, "notes": ["The moments are spins alone, and a site's is that within a sphere whose radius is about 0.4 of its atom's shortest bond.", "The values with spin–orbit coupling rest on a further run, with no atom moved and the spins started along c. All the others leave it out.", "Plain r²SCAN's moments in the antiferromagnetic metals that we tested were about right where the measured ones are large, but 1 to 2 μB too high where those are about 2 μB or less. Plain r²SCAN also gives moments, small or large, to many metals that have no magnetic order."], "caution": "Some of these results are doubtful; see the notes after them.", "structure": {"cell": {"a": 3.06, "c": 9.638}, "sites": [["Ta", "2e", 0, 0, 0.3274], ["V", "1a", 0, 0, 0], ["B", "2d", "1/3", "2/3", 0.5], ["B", "4h", "1/3", "2/3", 0.1551]], "relaxed_in": "r²SCAN", "starting_structure": "a calculated one, made by putting other elements into a structure from the Materials Project or the Crystallography Open Database and relaxing it with the learned potential PET-OMat"}, "values": {"magnetic_order": "antiferromagnetic", "kind_of_order_is_decided_in_this_method": false, "net_moment_μB_per_formula_unit": 0.0, "site_moments_μB": {"V": [0.43, -0.43]}, "with_spin_orbit": {"sizes_of_spin_moments_μB": {"V": 0.43}}, "without_it_on_the_same_k_points": {"sizes_of_spin_moments_μB": {"V": 0.41}}}, "ground_state": {"method": "r²SCAN", "program": "dft", "energy_above_hull_meV_per_atom": 48}, "notes_on_the_results": {"notes": ["Another structure of this formula, one from Alexandria in space group P6/mmm too but with its atoms arranged differently, lies 5 meV per atom below the crystal.", "The magnetic order is undecided, since the lowest states are too close to rank with confidence. The values are for one of them. Spins are opposed in 2/3 of the V–V pairs at 3.06 Å. The spins form alternating (101) layers, 2.6 Å apart. Only some starts reach its moments, and DFT often gives such a metal moments that the real one lacks, so this one's may not be real.", "This is the lowest state found from seven collinear starts. With the two compared states relaxed and with the full k-points, this state lies 1.7 meV per V below the state without moments."]}}